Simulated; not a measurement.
{"formula": "BaV2O6", "space_group": "C222", "property": "shifts of the vibrations at Γ with pressure", "method": {"name": "harmonic modes at Γ, from force constants by perturbation theory in r²SCAN, in cells with 2% less and more volume, with the shape and atoms relaxed", "program": "The DFT code, with our own scripts for the modes and their slopes", "known_error": "In our tests on 14 insulators without moments, half of 62 measured slopes, all under 10 cm⁻¹ per GPa, were met within 0.4, and nine in ten within 1.1."}, "notes": ["A Grüneisen parameter is −d ln ν/d ln V, and a slope is that times the frequency over the bulk modulus, both at zero pressure and 0 K.", "Under 50 cm⁻¹ neither a Grüneisen parameter nor a slope counts as a value, since a small error in the forces can change them much.", "In our tests, two codes' Grüneisen parameters differed by up to 0.15 for lines above 170 cm⁻¹, and mostly by up to 0.4 for those from 90 to 150, and none under 90 was compared. For a line near 90 cm⁻¹ that pressure softens fast, they were −5.9 and −4.4.", "Polar modes are taken at their transverse frequencies.", "Wavevectors q are in the reciprocal axes of the conventional cell.", "The remaining notes are on the crystal's structure and ground state.", "In our tests on thirteen oxides of pentavalent V, the gap in r²SCAN was from 13% narrower than the measured one to 30% wider, and more often wider."], "caution": "Some of these results are doubtful; see the notes after them.", "values": {"highest_mode_slope_cm-1_per_GPa": 3.8, "highest_mode_gruneisen_parameter": 0.21, "least_gruneisen_parameter_of_modes_from_50_cm-1": -2.1, "modes": [{"frequency_cm-1": 4, "symmetry": "B2", "allowed_in": "Raman and infrared", "gruneisen_parameter": null, "slope_cm-1_per_GPa": null, "kinetic_energy_and_motion": "Ba 72%, O 21%"}, {"frequency_cm-1": 41, "symmetry": "B3", "allowed_in": "Raman and infrared", "gruneisen_parameter": null, "slope_cm-1_per_GPa": null, "kinetic_energy_and_motion": "O 68%, V 24%"}, {"frequency_cm-1": 47, "symmetry": "B3", "allowed_in": "Raman and infrared", "gruneisen_parameter": null, "slope_cm-1_per_GPa": null, "kinetic_energy_and_motion": "O 65%, V 22%"}, {"frequency_cm-1": 59, "symmetry": "B2", "allowed_in": "Raman and infrared", "gruneisen_parameter": -2.1, "slope_cm-1_per_GPa": -2.2, "kinetic_energy_and_motion": "O 66%, V 26%"}, {"frequency_cm-1": 65, "symmetry": "B3", "allowed_in": "Raman and infrared", "gruneisen_parameter": -1.4, "slope_cm-1_per_GPa": -1.6, "kinetic_energy_and_motion": "O 45%, Ba 38%, V 18%"}, {"frequency_cm-1": 72, "symmetry": "A", "allowed_in": "Raman", "gruneisen_parameter": 1.8, "slope_cm-1_per_GPa": 2.3, "kinetic_energy_and_motion": "Ba 56%, O 32%"}, {"frequency_cm-1": 73, "symmetry": "B2", "allowed_in": "Raman and infrared", "gruneisen_parameter": -0.9, "slope_cm-1_per_GPa": -1.2, "kinetic_energy_and_motion": "O 71%, V 24%"}, {"frequency_cm-1": 83, "symmetry": "B1", "allowed_in": "Raman and infrared", "gruneisen_parameter": 3.1, "slope_cm-1_per_GPa": 4.7, "kinetic_energy_and_motion": "Ba 67%, O 23%"}, {"frequency_cm-1": 83, "symmetry": "B3", "allowed_in": "Raman and infrared", "gruneisen_parameter": 2.2, "slope_cm-1_per_GPa": 3.3, "kinetic_energy_and_motion": "Ba 58%, O 24%, V 18%"}, {"frequency_cm-1": 87, "symmetry": "B2", "allowed_in": "Raman and infrared", "gruneisen_parameter": -0.3, "slope_cm-1_per_GPa": -0.4, "kinetic_energy_and_motion": "O 63%, V 31%"}, {"frequency_cm-1": 90, "symmetry": "B1", "allowed_in": "Raman and infrared", "gruneisen_parameter": 1.7, "slope_cm-1_per_GPa": 2.8, "kinetic_energy_and_motion": "Ba 68%, O 25%"}, {"frequency_cm-1": 91, "symmetry": "B2", "allowed_in": "Raman and infrared", "gruneisen_parameter": 2.0, "slope_cm-1_per_GPa": 3.2, "kinetic_energy_and_motion": "Ba 49%, O 30%, V 21%"}, {"frequency_cm-1": 91, "symmetry": "A", "allowed_in": "Raman", "gruneisen_parameter": 1.6, "slope_cm-1_per_GPa": 2.5, "kinetic_energy_and_motion": "O 57%, V 40%"}, {"frequency_cm-1": 97, "symmetry": "B3", "allowed_in": "Raman and infrared", "gruneisen_parameter": 1.5, "slope_cm-1_per_GPa": 2.6, "kinetic_energy_and_motion": "Ba 62%, O 26%"}, {"frequency_cm-1": 118, "symmetry": "B2", "allowed_in": "Raman and infrared", "gruneisen_parameter": 3.0, "slope_cm-1_per_GPa": 6.2, "kinetic_energy_and_motion": "O 70%, V 24%"}, {"frequency_cm-1": 118, "symmetry": "B3", "allowed_in": "Raman and infrared", "gruneisen_parameter": 1.9, "slope_cm-1_per_GPa": 4.0, "kinetic_energy_and_motion": "O 55%, Ba 32%"}, {"frequency_cm-1": 120, "symmetry": "B1", "allowed_in": "Raman and infrared", "gruneisen_parameter": 2.1, "slope_cm-1_per_GPa": 4.5, "kinetic_energy_and_motion": "Ba 88%"}, {"frequency_cm-1": 122, "symmetry": "A", "allowed_in": "Raman", "gruneisen_parameter": 3.3, "slope_cm-1_per_GPa": 7.2, "kinetic_energy_and_motion": "O 44%, Ba 37%, V 18%"}, {"frequency_cm-1": 125, "symmetry": "B1", "allowed_in": "Raman and infrared", "gruneisen_parameter": 2.4, "slope_cm-1_per_GPa": 5.3, "kinetic_energy_and_motion": "O 68%, V 27%"}, {"frequency_cm-1": 129, "symmetry": "B3", "allowed_in": "Raman and infrared", "gruneisen_parameter": 1.9, "slope_cm-1_per_GPa": 4.5, "kinetic_energy_and_motion": "O 65%, V 25%"}, {"frequency_cm-1": 140, "symmetry": "B3", "allowed_in": "Raman and infrared", "gruneisen_parameter": 2.7, "slope_cm-1_per_GPa": 6.9, "kinetic_energy_and_motion": "O 52%, Ba 25%, V 23%"}, {"frequency_cm-1": 146, "symmetry": "B1", "allowed_in": "Raman and infrared", "gruneisen_parameter": 1.7, "slope_cm-1_per_GPa": 4.3, "kinetic_energy_and_motion": "O 62%, Ba 28%"}, {"frequency_cm-1": 148, "symmetry": "B2", "allowed_in": "Raman and infrared", "gruneisen_parameter": 1.2, "slope_cm-1_per_GPa": 3.3, "kinetic_energy_and_motion": "O 57%, V 34%"}, {"frequency_cm-1": 166, "symmetry": "A", "allowed_in": "Raman", "gruneisen_parameter": -0.2, "slope_cm-1_per_GPa": -0.7, "kinetic_energy_and_motion": "O 82%, V 16%"}, {"frequency_cm-1": 170, "symmetry": "B2", "allowed_in": "Raman and infrared", "gruneisen_parameter": 2.3, "slope_cm-1_per_GPa": 7.0, "kinetic_energy_and_motion": "O 84%"}, {"frequency_cm-1": 172, "symmetry": "B3", "allowed_in": "Raman and infrared", "gruneisen_parameter": 2.31, "slope_cm-1_per_GPa": 7.1, "kinetic_energy_and_motion": "O 73%, V 16%"}, {"frequency_cm-1": 175, "symmetry": "B1", "allowed_in": "Raman and infrared", "gruneisen_parameter": -0.21, "slope_cm-1_per_GPa": -0.7, "kinetic_energy_and_motion": "O 96%"}, {"frequency_cm-1": 182, "symmetry": "A", "allowed_in": "Raman", "gruneisen_parameter": 1.3, "slope_cm-1_per_GPa": 4.2, "kinetic_energy_and_motion": "O 90%"}, {"frequency_cm-1": 191, "symmetry": "A", "allowed_in": "Raman", "gruneisen_parameter": -0.23, "slope_cm-1_per_GPa": -0.8, "kinetic_energy_and_motion": "O 71%, V 29%"}, {"frequency_cm-1": 205, "symmetry": "B1", "allowed_in": "Raman and infrared", "gruneisen_parameter": 0.23, "slope_cm-1_per_GPa": 0.9, "kinetic_energy_and_motion": "O 72%, V 27%"}, {"frequency_cm-1": 240, "symmetry": "B3", "allowed_in": "Raman and infrared", "gruneisen_parameter": 0.88, "slope_cm-1_per_GPa": 3.8, "kinetic_energy_and_motion": "O 84%"}, {"frequency_cm-1": 243, "symmetry": "B2", "allowed_in": "Raman and infrared", "gruneisen_parameter": 0.23, "slope_cm-1_per_GPa": 1.0, "kinetic_energy_and_motion": "O 86%"}, {"frequency_cm-1": 259, "symmetry": "B1", "allowed_in": "Raman and infrared", "gruneisen_parameter": 0.84, "slope_cm-1_per_GPa": 3.9, "kinetic_energy_and_motion": "O 90%"}, {"frequency_cm-1": 259, "symmetry": "A", "allowed_in": "Raman", "gruneisen_parameter": 0.79, "slope_cm-1_per_GPa": 3.7, "kinetic_energy_and_motion": "O 67%, V 33%"}, {"frequency_cm-1": 260, "symmetry": "B1", "allowed_in": "Raman and infrared", "gruneisen_parameter": 0.74, "slope_cm-1_per_GPa": 3.5, "kinetic_energy_and_motion": "O 71%, V 28%"}, {"frequency_cm-1": 261, "symmetry": "B3", "allowed_in": "Raman and infrared", "gruneisen_parameter": -0.09, "slope_cm-1_per_GPa": -0.4, "kinetic_energy_and_motion": "O 79%, V 21%"}, {"frequency_cm-1": 268, "symmetry": "B2", "allowed_in": "Raman and infrared", "gruneisen_parameter": -0.06, "slope_cm-1_per_GPa": -0.3, "kinetic_energy_and_motion": "O 81%, V 19%"}, {"frequency_cm-1": 273, "symmetry": "A", "allowed_in": "Raman", "gruneisen_parameter": 0.84, "slope_cm-1_per_GPa": 4.1, "kinetic_energy_and_motion": "O 93%"}, {"frequency_cm-1": 287, "symmetry": "B3", "allowed_in": "Raman and infrared", "gruneisen_parameter": -0.13, "slope_cm-1_per_GPa": -0.7, "kinetic_energy_and_motion": "O 84%, V 16%"}, {"frequency_cm-1": 295, "symmetry": "B1", "allowed_in": "Raman and infrared", "gruneisen_parameter": 0.26, "slope_cm-1_per_GPa": 1.4, "kinetic_energy_and_motion": "O 91%"}, {"frequency_cm-1": 297, "symmetry": "B2", "allowed_in": "Raman and infrared", "gruneisen_parameter": -0.18, "slope_cm-1_per_GPa": -0.9, "kinetic_energy_and_motion": "O 92%"}, {"frequency_cm-1": 307, "symmetry": "A", "allowed_in": "Raman", "gruneisen_parameter": 0.51, "slope_cm-1_per_GPa": 2.8, "kinetic_energy_and_motion": "O 88%"}, {"frequency_cm-1": 316, "symmetry": "B1", "allowed_in": "Raman and infrared", "gruneisen_parameter": 0.03, "slope_cm-1_per_GPa": 0.2, "kinetic_energy_and_motion": "O 93%"}, {"frequency_cm-1": 321, "symmetry": "B2", "allowed_in": "Raman and infrared", "gruneisen_parameter": 0.11, "slope_cm-1_per_GPa": 0.7, "kinetic_energy_and_motion": "O 70%, V 30%"}, {"frequency_cm-1": 323, "symmetry": "B3", "allowed_in": "Raman and infrared", "gruneisen_parameter": -0.15, "slope_cm-1_per_GPa": -0.8, "kinetic_energy_and_motion": "O 73%, V 27%"}, {"frequency_cm-1": 334, "symmetry": "B1", "allowed_in": "Raman and infrared", "gruneisen_parameter": 0.23, "slope_cm-1_per_GPa": 1.4, "kinetic_energy_and_motion": "O 91%"}, {"frequency_cm-1": 347, "symmetry": "A", "allowed_in": "Raman", "gruneisen_parameter": 0.14, "slope_cm-1_per_GPa": 0.8, "kinetic_energy_and_motion": "O 93%"}, {"frequency_cm-1": 357, "symmetry": "B2", "allowed_in": "Raman and infrared", "gruneisen_parameter": 0.17, "slope_cm-1_per_GPa": 1.1, "kinetic_energy_and_motion": "O 83%, V 17%"}, {"frequency_cm-1": 359, "symmetry": "A", "allowed_in": "Raman", "gruneisen_parameter": 0.32, "slope_cm-1_per_GPa": 2.1, "kinetic_energy_and_motion": "O 96%"}, {"frequency_cm-1": 361, "symmetry": "B3", "allowed_in": "Raman and infrared", "gruneisen_parameter": 0.07, "slope_cm-1_per_GPa": 0.5, "kinetic_energy_and_motion": "O 79%, V 21%"}, {"frequency_cm-1": 370, "symmetry": "B1", "allowed_in": "Raman and infrared", "gruneisen_parameter": 0.05, "slope_cm-1_per_GPa": 0.4, "kinetic_energy_and_motion": "O 88%"}, {"frequency_cm-1": 379, "symmetry": "A", "allowed_in": "Raman", "gruneisen_parameter": 0.08, "slope_cm-1_per_GPa": 0.5, "kinetic_energy_and_motion": "O 86%"}, {"frequency_cm-1": 397, "symmetry": "B3", "allowed_in": "Raman and infrared", "gruneisen_parameter": 0.19, "slope_cm-1_per_GPa": 1.3, "kinetic_energy_and_motion": "O 84%, V 16%"}, {"frequency_cm-1": 410, "symmetry": "B2", "allowed_in": "Raman and infrared", "gruneisen_parameter": 0.22, "slope_cm-1_per_GPa": 1.6, "kinetic_energy_and_motion": "O 85%, V 15%"}, {"frequency_cm-1": 453, "symmetry": "B1", "allowed_in": "Raman and infrared", "gruneisen_parameter": 0.25, "slope_cm-1_per_GPa": 2.0, "kinetic_energy_and_motion": "O 58%, V 42%"}, {"frequency_cm-1": 474, "symmetry": "A", "allowed_in": "Raman", "gruneisen_parameter": 0.37, "slope_cm-1_per_GPa": 3.2, "kinetic_energy_and_motion": "O 63%, V 37%"}, {"frequency_cm-1": 517, "symmetry": "B1", "allowed_in": "Raman and infrared", "gruneisen_parameter": 0.43, "slope_cm-1_per_GPa": 4.0, "kinetic_energy_and_motion": "V 79%, O 20%"}, {"frequency_cm-1": 519, "symmetry": "B2", "allowed_in": "Raman and infrared", "gruneisen_parameter": 0.31, "slope_cm-1_per_GPa": 2.8, "kinetic_energy_and_motion": "V 69%, O 31%"}, {"frequency_cm-1": 528, "symmetry": "B3", "allowed_in": "Raman and infrared", "gruneisen_parameter": 0.4, "slope_cm-1_per_GPa": 3.8, "kinetic_energy_and_motion": "V 65%, O 35%"}, {"frequency_cm-1": 528, "symmetry": "A", "allowed_in": "Raman", "gruneisen_parameter": 0.44, "slope_cm-1_per_GPa": 4.2, "kinetic_energy_and_motion": "V 76%, O 24%"}, {"frequency_cm-1": 704, "symmetry": "B2", "allowed_in": "Raman and infrared", "gruneisen_parameter": 0.86, "slope_cm-1_per_GPa": 10.8, "kinetic_energy_and_motion": "O 83%, V 17%; stretches V–O"}, {"frequency_cm-1": 706, "symmetry": "B3", "allowed_in": "Raman and infrared", "gruneisen_parameter": 0.88, "slope_cm-1_per_GPa": 11.1, "kinetic_energy_and_motion": "O 83%, V 17%; stretches V–O"}, {"frequency_cm-1": 838, "symmetry": "B2", "allowed_in": "Raman and infrared", "gruneisen_parameter": 0.49, "slope_cm-1_per_GPa": 7.3, "kinetic_energy_and_motion": "O 70%, V 30%; stretches V–O"}, {"frequency_cm-1": 840, "symmetry": "A", "allowed_in": "Raman", "gruneisen_parameter": 0.39, "slope_cm-1_per_GPa": 5.8, "kinetic_energy_and_motion": "O 74%, V 26%; stretches V–O"}, {"frequency_cm-1": 853, "symmetry": "B1", "allowed_in": "Raman and infrared", "gruneisen_parameter": 0.37, "slope_cm-1_per_GPa": 5.7, "kinetic_energy_and_motion": "O 76%, V 24%; stretches V–O"}, {"frequency_cm-1": 856, "symmetry": "B3", "allowed_in": "Raman and infrared", "gruneisen_parameter": 0.46, "slope_cm-1_per_GPa": 7.1, "kinetic_energy_and_motion": "O 69%, V 31%; stretches V–O"}, {"frequency_cm-1": 897, "symmetry": "B3", "allowed_in": "Raman and infrared", "gruneisen_parameter": 0.39, "slope_cm-1_per_GPa": 6.2, "kinetic_energy_and_motion": "O 70%, V 30%; stretches V–O"}, {"frequency_cm-1": 911, "symmetry": "B3", "allowed_in": "Raman and infrared", "gruneisen_parameter": 0.21, "slope_cm-1_per_GPa": 3.4, "kinetic_energy_and_motion": "O 67%, V 33%; stretches V–O"}, {"frequency_cm-1": 915, "symmetry": "B2", "allowed_in": "Raman and infrared", "gruneisen_parameter": 0.35, "slope_cm-1_per_GPa": 5.8, "kinetic_energy_and_motion": "O 70%, V 30%; stretches V–O"}, {"frequency_cm-1": 921, "symmetry": "B1", "allowed_in": "Raman and infrared", "gruneisen_parameter": 0.29, "slope_cm-1_per_GPa": 4.8, "kinetic_energy_and_motion": "O 72%, V 28%; stretches V–O"}, {"frequency_cm-1": 935, "symmetry": "A", "allowed_in": "Raman", "gruneisen_parameter": 0.24, "slope_cm-1_per_GPa": 4.1, "kinetic_energy_and_motion": "O 71%, V 29%; stretches V–O"}, {"frequency_cm-1": 951, "symmetry": "B2", "allowed_in": "Raman and infrared", "gruneisen_parameter": 0.26, "slope_cm-1_per_GPa": 4.4, "kinetic_energy_and_motion": "O 67%, V 33%; stretches V–O"}, {"frequency_cm-1": 955, "symmetry": "A", "allowed_in": "Raman", "gruneisen_parameter": 0.22, "slope_cm-1_per_GPa": 3.7, "kinetic_energy_and_motion": "O 91%; stretches V–O"}, {"frequency_cm-1": 959, "symmetry": "B1", "allowed_in": "Raman and infrared", "gruneisen_parameter": 0.2, "slope_cm-1_per_GPa": 3.4, "kinetic_energy_and_motion": "O 88%; stretches V–O"}, {"frequency_cm-1": 982, "symmetry": "B2", "allowed_in": "Raman and infrared", "gruneisen_parameter": 0.37, "slope_cm-1_per_GPa": 6.5, "kinetic_energy_and_motion": "O 93%; stretches V–O"}, {"frequency_cm-1": 986, "symmetry": "B1", "allowed_in": "Raman and infrared", "gruneisen_parameter": 0.24, "slope_cm-1_per_GPa": 4.2, "kinetic_energy_and_motion": "O 79%, V 21%; stretches V–O"}, {"frequency_cm-1": 987, "symmetry": "B3", "allowed_in": "Raman and infrared", "gruneisen_parameter": 0.42, "slope_cm-1_per_GPa": 7.4, "kinetic_energy_and_motion": "O 93%; stretches V–O"}, {"frequency_cm-1": 1001, "symmetry": "A", "allowed_in": "Raman", "gruneisen_parameter": 0.21, "slope_cm-1_per_GPa": 3.8, "kinetic_energy_and_motion": "O 77%, V 23%; stretches V–O"}], "bulk_modulus_GPa": 56, "percent_change_of_axes_for_1_percent_of_volume": {"a": 0.17, "b": 0.44, "c": 0.39}}, "measured": ["Measured: bulk modulus 50 GPa (powder X-ray diffraction in a diamond anvil cell below 4 GPa)."], "structure": {"cell": {"a": 8.479, "b": 12.667, "c": 7.929}, "sites": [["Ba", "2a", 0, 0, 0], ["Ba", "4h", 0, 0.1638, 0.5], ["V", "4k", 0.25, 0.25, 0.9346], ["V", "8l", 0.176, 0.4265, 0.2599], ["O", "4j", 0, 0.5, 0.2464], ["O", "8l", 0.094, 0.2257, 0.8178], ["O", "8l", 0.1671, 0.001, 0.7005], ["O", "8l", 0.1686, 0.3402, 0.4124], ["O", "8l", 0.2244, 0.3668, 0.0615]], "relaxed_in": "r²SCAN", "starting_structure": "a calculated one from the Materials Project"}, "ground_state": {"method": "r²SCAN", "program": "dft", "energy_above_hull_meV_per_atom": 0, "magnetic_order": "none"}, "notes_on_the_results": {"notes": ["The line at 4 cm⁻¹ would turn imaginary within the range of volume, so its slope holds only close to the relaxed crystal.", "The lowest frequency is too near zero to tell whether the crystal would distort, since for such a vibration a real one under 20 cm⁻¹ can't be told from an imaginary one.", "Its harmonic spectrum, by frozen waves, has a mode of 26i cm⁻¹ at q = (0, 0, 1/2), so the crystal may distort at 0 K, and all of this is for the undistorted structure.", "The remaining notes are on the crystal's structure and ground state.", "Only estimates put some other structures of this formula higher, so one may still be lower. They rest partly on a stored DFT result in the DFT code's r²SCAN+rVV10, shifted by a fit to the scale of the DFT code's r²SCAN, and partly on a structure that a learned potential relaxed, and DFT didn't."]}, "run_times": {"this_property": ["r²SCAN relaxation in a fixed cell, 6 runs (27 atoms, 90 k-points): from 31 s (3 steps) to 66 s (5 steps) on 16 vCPUs, summing to 5.2 min.", "r²SCAN DFPT Γ-point phonons with their ground state, 3 runs (27 atoms, 3×3×3 k-mesh): 81 to 95 s each on 16 vCPUs (AMD EPYC), summing to 4.5 min.", "Together these used 2.6 vCPU-hours."]}}